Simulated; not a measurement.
{"subject": "A step of wet etching: the Ge–Ge bond of Ge(GeH₃)(OH)₂–GeH₃, attacked in water by water, helped by H₃PO₄, with 3 further water molecules", "context": "The cluster is a free molecule that stands for one site of germanium, with no lattice to hold it. The etchant is met in hot phosphoric acid. Clusters and etchants are crossed systematically, so this needn't be a workable etch, and one step's rate isn't a film's etch rate.", "cluster_smiles": "[OH][Ge:1]([OH])([GeH3])[GeH3:2]", "etchant_smiles": "[OH2:3].OP(O)(O)=O", "numbered_atoms": "1 is the centre, 2 leaves it, and 3 or an atom like it attacks. Protons on N, O, S and halogens are free to move, so the names are of the starting forms.", "total_charge": 0, "method": {"search": "A learned potential (OrbMol-v2), with a correction for the solvent that we fitted to DFT, searched at random for the complexes, intermediates and saddles, with protons passing directly or by way of the other molecules. It kept only paths on which the named etchant breaks the named bond, though a water may bind the centre too, and which leave the cluster's other bonds whole. So an attack by another of the molecules, on another bond or on a capping group may be faster. Most of that search ran on a quicker network that we taught to copy the potential, which then refined the lowest. All structures are closed shells, so no path by way of radicals, or of the solid's own electrons and holes, was searched.", "structures_and_vibrations": "B3LYP-D4 in PySCF, in a C-PCM continuum of water with SMD's radii (but at least 2 Å for metals), then converged the lowest candidates, followed each saddle downhill to both its ends by relaxations in short steps, and gave the vibrations, by differences of its forces. Its basis is def2-SVP on H to F, and def2-TZVP on heavier atoms without the main groups' f functions, with diffuse functions on N, chalcogens and halogens. Every structure, vibration and energy here is from DFT or beyond. ", "energies": "Final energies are single points by PySCF, in the def2-TZVPD basis with density fitting, in SMD's continuum of water at 25 °C, with SMD18's radii for Br and I and at least 2 Å for each metal. Elements past Kr have def2's scalar-relativistic core potentials, and there is no other relativity, no spin–orbit coupling and no counterpoise correction. The second continuum is C-PCM, with 1.2 times the van der Waals radii (1.32 Å for H, and at least 2.4 Å for metals) and no surface tensions. The values in a vacuum are on the same structures. There most ions with two or more negative charges don't bind their last electrons, which only the basis holds in. CCSD(T) is a composite estimate of its basis limit in a vacuum, with ωB97M-V's solvation energy added: Hartree–Fock in quadruple zeta, MP2's correlation extrapolated from triple and quadruple zeta (both by PySCF), and Psi4's DLPNO-CCSD(T) less its local MP2 in triple zeta, with its normal cut-offs, but for a tight one on pairs and looser ones on triples. The bases are jun-cc-pV(n+d)Z for H, B to F and Al to Cl, cc-pwCVnZ for the d block, and aug-cc-pwCVnZ less its highest diffuse shell for the heavier p block, with core potentials from Cu on. The d block's outer cores and the heavier p block's d shells are correlated, and other cores are frozen. On 14 small reactions of ours, the local approximation was 0.014 eV (0.6% of their mean size) from canonical CCSD(T) on average, and at most 0.04 eV (3%), and bound every complex a little too weakly.", "charges_and_bond_orders": "Charges, Wiberg's bond orders (both in intrinsic atomic orbitals) and frontier levels are ωB97M-V's in SMD. Atoms are numbered by their lines in that point's own structure, and angles are in degrees.", "free_energies": "A free energy adds to each method's energy the zero-point and thermal terms of a rigid rotor and harmonic oscillator, with Grimme's free-rotor entropy for soft modes, at 1 mol/L. Each state is the lowest arrangement that was found for it, with no symmetry number or entropy of conformers, so values are for one bond. Changes of conformer and of hydrogen bonds, the moves of protons away from an intermediate's centre or within the reactants' and products' complexes, and a metal's uptake of water are all taken to be fast.", "barriers_and_rates": "The barrier is the largest rise in free energy along the path, from the separate reactants, their complex, or any intermediate that is reached before that rise's top. B3LYP-D4, with estimated thermal terms, judges which minima off the path are so reached. But where such a minimum seemed deep enough to raise the barrier, and its way in lay within about 30 kJ/mol of that top, ωB97M-V at 25 °C settles it for all methods. Every method's barrier is along the path that is lowest by ωB97M-V, which needn't be its own lowest. Rates are Eyring's, with no tunnelling or recrossing. The continuum is that of pure water at 25 °C at every temperature, which is a rough stand-in for a hot or concentrated bath, and its own entropy is counted in the energy. Bringing molecules together costs a gas's entropy here, so a barrier from the separate reactants probably grows too fast with temperature, by roughly 15 kJ/mol in 100 K, and these rates give no reliable activation energy."}, "known_errors": "These calculations missed their check against measurements, in every method. On 31 measured rates of molecules in water, ωB97M-V's barriers are 13 kJ/mol (17%) off on average, which is over a hundredfold in rate. It orders 49 of 53 clearly different pairs of molecules' rates rightly, but its differences are about as far off as the measured ones are large. Against 19 etch rates of Si, Ge and their compounds, each taken as one site's barrier, it's 27 kJ/mol (30%) off, and orders only 16 of 21 clear pairs rightly, so it doesn't predict selectivities. Its 22 activation energies are 30 kJ/mol (51%) too low on average. No molecule tested an oxidation, fluoride's attack on Si, or any bond of Si or Ge but Si–O, and nothing tested HfO₂, ZrO₂, a low-k film or any III–V compound but AlN. For bonds of Ge, ωB97M-V rightly makes SiGe slower than Si in TMAH, but with a barrier 40 kJ/mol (46%) too high. That of Ge in H₂O₂ is 57 (83%) too high, which wrongly makes it slower than Si there, though it really etches far faster. Water's own path also runs in such a bath, so a barrier above water's doesn't mean that this etchant slows the step. In our own tests, three new searches in place of the one, with an earlier and less thorough way of following them up, moved 102 barriers by 4 kJ/mol (6%) on average, 13 of them by over 10, and by at most 26. Converging and vibrating the structures again in a triple-zeta basis on every atom moved 21 smaller cases' barriers by 1.2 kJ/mol (1.4%) on average, and by at most 4. The forces leave out the grid's response. Adding it, on a finer grid, moved 34 structures' free energies by 0.3 kJ/mol on average (0.4% of a typical barrier), and by at most 3.", "separate_reactants": {"about": "The zero of every level is the cluster alone at 1 mol/L, and the etchant together with its waters at 1 mol/L, each in the continuum.", "cluster": {"centre": "Ge2", "centre's_charge": 0.92, "centre's_neighbours": [{"atoms": "Ge2–Ge5", "group": "GeH₃, which leaves", "length_ang": 2.448, "bond_order": 0.93, "charge": 0.25}, {"atoms": "Ge2–O1", "group": "OH", "length_ang": 1.833, "bond_order": 0.74, "charge": -0.89, "hydrogen_bonds_accepted": 0, "angle_from_the_leaving_atom": 109}, {"atoms": "Ge2–O3", "group": "OH", "length_ang": 1.833, "bond_order": 0.74, "charge": -0.89, "hydrogen_bonds_accepted": 0, "angle_from_the_leaving_atom": 109}, {"atoms": "Ge2–Ge4", "group": "GeH₃", "length_ang": 2.439, "bond_order": 0.95, "charge": 0.28, "angle_from_the_leaving_atom": 123}], "highest_filled_eV": -9.224, "lowest_empty_eV": 0.907}, "etchant_with_its_waters": {"molecules": "H₃PO₄ + 4 H₂O", "highest_filled_eV": -11.133}}, "mechanism": "direct: no adduct of the new group was found to lie on the path", "lowest_path_found": [{"point": "the reactants' complex", "molecules": "Ge₃H₈O₂ + H₃PO₄ + 4 H₂O", "free_energy_at_25_C_kJ_per_mol": {"ωB97M-V": 12.1, "PBE0-D3(BJ)": 4.8, "r²SCAN-D4": 4.0, "LC-ωPBE-D3(BJ)": 11.2, "ωB97M-V in C-PCM": 15.3}, "energy_without_thermal_terms_by_ωB97M-V_kJ_per_mol": -56.9, "centre": "Ge2", "centre's_charge": 0.88, "centre's_neighbours": [{"atoms": "Ge2–Ge5", "group": "GeH₃, which leaves", "length_ang": 2.445, "bond_order": 0.94, "charge": 0.28}, {"atoms": "Ge2–O1", "group": "OH", "length_ang": 1.843, "bond_order": 0.71, "charge": -0.82, "hydrogen_bonds_accepted": 1, "angle_from_the_leaving_atom": 108}, {"atoms": "Ge2–O3", "group": "OH", "length_ang": 1.845, "bond_order": 0.71, "charge": -0.82, "hydrogen_bonds_accepted": 1, "angle_from_the_leaving_atom": 108}, {"atoms": "Ge2–Ge4", "group": "GeH₃", "length_ang": 2.438, "bond_order": 0.95, "charge": 0.3, "angle_from_the_leaving_atom": 126}]}, {"point": "saddle 1", "what": "Between the two ends of its descents, Ge2–O14 forms, Ge2–Ge5 breaks and H32 moves from O14 to O12.", "unstable_mode_per_cm": "80i", "that_mode_mostly_changes": ["Ge2–Ge5"], "free_energy_at_25_C_kJ_per_mol": {"ωB97M-V": 136.0, "PBE0-D3(BJ)": 128.8, "r²SCAN-D4": 124.5, "LC-ωPBE-D3(BJ)": 148.0, "ωB97M-V in C-PCM": 138.8}, "energy_without_thermal_terms_by_ωB97M-V_kJ_per_mol": 80.9, "note": "By ωB97M-V, with the thermal terms, it lies under a neighbouring minimum, and so is no barrier from that side.", "centre": "Ge2", "centre's_charge": 1.27, "centre's_neighbours": [{"atoms": "Ge2–Ge5", "group": "GeH₃, which leaves", "length_ang": 3.361, "bond_order": 0.16, "charge": -0.38}, {"atoms": "Ge2–O1", "group": "OH", "length_ang": 1.837, "bond_order": 0.68, "charge": -0.78, "hydrogen_bonds_accepted": 2, "angle_from_the_leaving_atom": 75}, {"atoms": "Ge2–O3", "group": "OH", "length_ang": 1.824, "bond_order": 0.7, "charge": -0.81, "hydrogen_bonds_accepted": 1, "angle_from_the_leaving_atom": 78}, {"atoms": "Ge2–Ge4", "group": "GeH₃", "length_ang": 2.438, "bond_order": 0.91, "charge": 0.32, "angle_from_the_leaving_atom": 81}, {"atoms": "Ge2–O14", "group": "OH", "length_ang": 1.836, "bond_order": 0.69, "charge": -0.81, "hydrogen_bonds_accepted": 1, "angle_from_the_leaving_atom": 168}], "other_changing_bonds": [{"atoms": "O12–H32", "length_ang": 1.028, "bond_order": 0.65}, {"atoms": "O14–H32", "length_ang": 1.53, "bond_order": 0.18}]}, {"point": "intermediate 1", "what": "an intermediate with the bond broken and a new group on the centre", "molecules": "Ge₂H₆O₃ + H₃PO₄ + GeH₃⁻ + H₃O⁺ + 2 H₂O", "free_energy_at_25_C_kJ_per_mol": {"ωB97M-V": 138.5, "PBE0-D3(BJ)": 129.0, "r²SCAN-D4": 123.4, "LC-ωPBE-D3(BJ)": 151.1, "ωB97M-V in C-PCM": 142.4}, "energy_without_thermal_terms_by_ωB97M-V_kJ_per_mol": 75.3, "centre": "Ge2", "centre's_charge": 1.33, "centre's_neighbours": [{"atoms": "Ge2–Ge5", "group": "GeH₃, which leaves", "length_ang": 4.276, "bond_order": 0, "charge": -0.36}, {"atoms": "Ge2–O1", "group": "OH", "length_ang": 1.788, "bond_order": 0.81, "charge": -0.88, "hydrogen_bonds_accepted": 0, "angle_from_the_leaving_atom": 150}, {"atoms": "Ge2–O3", "group": "OH", "length_ang": 1.821, "bond_order": 0.7, "charge": -0.81, "hydrogen_bonds_accepted": 1, "angle_from_the_leaving_atom": 47}, {"atoms": "Ge2–Ge4", "group": "GeH₃", "length_ang": 2.433, "bond_order": 0.92, "charge": 0.31, "angle_from_the_leaving_atom": 84}, {"atoms": "Ge2–O13", "group": "OH", "length_ang": 1.825, "bond_order": 0.69, "charge": -0.82, "hydrogen_bonds_accepted": 1, "angle_from_the_leaving_atom": 89}]}, {"point": "saddle 2", "what": "Between the two ends of its descents, H25 moves from O7 to Ge5 and H32 moves from O14 to O11.", "unstable_mode_per_cm": "666i", "that_mode_mostly_changes": ["Ge5–H25", "O7–H25"], "free_energy_at_25_C_kJ_per_mol": {"ωB97M-V": 142.9, "PBE0-D3(BJ)": 131.7, "r²SCAN-D4": 124.6, "LC-ωPBE-D3(BJ)": 148.4, "ωB97M-V in C-PCM": 152.0}, "energy_without_thermal_terms_by_ωB97M-V_kJ_per_mol": 93.7, "centre": "Ge2", "centre's_charge": 1.36, "centre's_neighbours": [{"atoms": "Ge2–Ge5", "group": "GeH₃, which leaves", "length_ang": 5.905, "bond_order": 0, "charge": -0.18}, {"atoms": "Ge2–O1", "group": "OH", "length_ang": 1.797, "bond_order": 0.78, "charge": -0.87, "hydrogen_bonds_accepted": 0, "angle_from_the_leaving_atom": 141}, {"atoms": "Ge2–O3", "group": "OH", "length_ang": 1.839, "bond_order": 0.68, "charge": -0.83, "hydrogen_bonds_accepted": 1, "angle_from_the_leaving_atom": 103}, {"atoms": "Ge2–Ge4", "group": "GeH₃", "length_ang": 2.442, "bond_order": 0.91, "charge": 0.28, "angle_from_the_leaving_atom": 72}, {"atoms": "Ge2–O6", "group": "OH", "length_ang": 1.794, "bond_order": 0.77, "charge": -0.89, "hydrogen_bonds_accepted": 0, "angle_from_the_leaving_atom": 49}], "other_changing_bonds": [{"atoms": "Ge5–H25", "length_ang": 1.944, "bond_order": 0.43}, {"atoms": "O7–H25", "length_ang": 1.151, "bond_order": 0.47}, {"atoms": "O11–H32", "length_ang": 1.457, "bond_order": 0.22}, {"atoms": "O14–H32", "length_ang": 1.049, "bond_order": 0.6}]}, {"point": "the products' complex", "molecules": "Ge₂H₆O₃ + H₃PO₄ + GeH₄ + 3 H₂O", "free_energy_at_25_C_kJ_per_mol": {"ωB97M-V": 5.8, "PBE0-D3(BJ)": 11.3, "r²SCAN-D4": 3.4, "LC-ωPBE-D3(BJ)": 4.9, "ωB97M-V in C-PCM": 14.2}, "energy_without_thermal_terms_by_ωB97M-V_kJ_per_mol": -41.3, "centre": "Ge2", "centre's_charge": 1.35, "centre's_neighbours": [{"atoms": "Ge2–Ge5", "group": "GeH₄, which leaves", "length_ang": 4.585, "bond_order": 0, "charge": 0.39}, {"atoms": "Ge2–O1", "group": "OH", "length_ang": 1.82, "bond_order": 0.71, "charge": -0.82, "hydrogen_bonds_accepted": 1}, {"atoms": "Ge2–O3", "group": "OH", "length_ang": 1.803, "bond_order": 0.74, "charge": -0.83, "hydrogen_bonds_accepted": 1}, {"atoms": "Ge2–Ge4", "group": "GeH₃", "length_ang": 2.441, "bond_order": 0.91, "charge": 0.31}, {"atoms": "Ge2–O13", "group": "OH", "length_ang": 1.807, "bond_order": 0.73, "charge": -0.82, "hydrogen_bonds_accepted": 1}], "imaginary_modes_counted_as_real_per_cm": ["22i"]}], "barrier": {"at_25_C_kJ_per_mol": {"ωB97M-V": 142.9, "PBE0-D3(BJ)": 131.7, "r²SCAN-D4": 124.6, "LC-ωPBE-D3(BJ)": 151.1, "ωB97M-V in C-PCM": 152.0}, "range_over_the_methods_kJ_per_mol": 27.4, "that_range_as_percent_of_ωB97M-V's_barrier": 19, "by_ωB97M-V_it_runs": "from the separate reactants to saddle 2", "its_parts_by_ωB97M-V_kJ_per_mol": {"energy_in_a_vacuum": 72.6, "the_continuum": 21.2, "zero_point_energy": -9.8, "thermal_enthalpy": -3.1, "minus_T_times_entropy": 62.1}, "the_same_rise_by_the_structures'_B3LYP-D4_kJ_per_mol": 141.6}, "rates": [{"celsius": 25, "barrier_by_ωB97M-V_kJ_per_mol": 142.9, "log10_of_the_rate_per_second_with_1_mol_per_L_of_etchant": {"ωB97M-V": -12.2, "PBE0-D3(BJ)": -10.3, "r²SCAN-D4": -9.0, "LC-ωPBE-D3(BJ)": -13.7, "ωB97M-V in C-PCM": -13.8}, "log10_of_the_dilute_rate_constant_from_the_separate_reactants_by_ωB97M-V_L_per_mol_s": -12.2}, {"celsius": 80, "barrier_by_ωB97M-V_kJ_per_mol": 154.6, "log10_of_the_rate_per_second_with_1_mol_per_L_of_etchant": {"ωB97M-V": -10.0, "PBE0-D3(BJ)": -8.4, "r²SCAN-D4": -7.3, "LC-ωPBE-D3(BJ)": -11.3, "ωB97M-V in C-PCM": -11.4}}, {"celsius": 160, "barrier_by_ωB97M-V_kJ_per_mol": 171.8, "log10_of_the_rate_per_second_with_1_mol_per_L_of_etchant": {"ωB97M-V": -7.8, "PBE0-D3(BJ)": -6.4, "r²SCAN-D4": -5.6, "LC-ωPBE-D3(BJ)": -8.9, "ωB97M-V in C-PCM": -8.9}}], "another_path": {"mechanism": "direct: no adduct of the new group was found to lie on the path", "points": ["the reactants' complex", "saddle 1", "intermediate 1", {"point": "saddle 3", "what": "Between the two ends of its descents, H32 moves from O12 to O14.", "unstable_mode_per_cm": "605i", "that_mode_mostly_changes": ["O12–H32", "O14–H32"], "free_energy_at_25_C_kJ_per_mol": {"ωB97M-V": 146.8, "PBE0-D3(BJ)": 135.0, "r²SCAN-D4": 129.3, "LC-ωPBE-D3(BJ)": 156.6, "ωB97M-V in C-PCM": 166.6}, "energy_without_thermal_terms_by_ωB97M-V_kJ_per_mol": 91.6, "centre": "Ge2", "centre's_charge": 1.35, "centre's_neighbours": [{"atoms": "Ge2–Ge5", "group": "GeH₃, which leaves", "length_ang": 5.248, "bond_order": 0, "charge": -0.34}, {"atoms": "Ge2–O1", "group": "OH", "length_ang": 1.796, "bond_order": 0.75, "charge": -0.82, "hydrogen_bonds_accepted": 1, "angle_from_the_leaving_atom": 50}, {"atoms": "Ge2–O3", "group": "OH", "length_ang": 1.805, "bond_order": 0.75, "charge": -0.8, "hydrogen_bonds_accepted": 1, "angle_from_the_leaving_atom": 101}, {"atoms": "Ge2–Ge4", "group": "GeH₃", "length_ang": 2.441, "bond_order": 0.91, "charge": 0.34, "angle_from_the_leaving_atom": 140}, {"atoms": "Ge2–O14", "group": "OH₂", "length_ang": 1.853, "bond_order": 0.64, "charge": -0.75, "hydrogen_bonds_accepted": 0, "angle_from_the_leaving_atom": 55}], "other_changing_bonds": [{"atoms": "O12–H32", "length_ang": 1.221, "bond_order": 0.4}, {"atoms": "O14–H32", "length_ang": 1.199, "bond_order": 0.43}]}, {"point": "intermediate 2", "what": "an intermediate with the bond broken and a new group on the centre", "molecules": "Ge₂H₇O₃⁺ + H₃PO₄ + GeH₃⁻ + 3 H₂O", "free_energy_at_25_C_kJ_per_mol": {"ωB97M-V": 133.8, "PBE0-D3(BJ)": 124.9, "r²SCAN-D4": 118.6, "LC-ωPBE-D3(BJ)": 144.9, "ωB97M-V in C-PCM": 134.4}, "energy_without_thermal_terms_by_ωB97M-V_kJ_per_mol": 77.7, "centre": "Ge2", "centre's_charge": 1.33, "centre's_neighbours": [{"atoms": "Ge2–Ge5", "group": "GeH₃, which leaves", "length_ang": 4.289, "bond_order": 0, "charge": -0.29}, {"atoms": "Ge2–O1", "group": "OH", "length_ang": 1.778, "bond_order": 0.84, "charge": -0.87, "hydrogen_bonds_accepted": 0, "angle_from_the_leaving_atom": 145}, {"atoms": "Ge2–O3", "group": "OH₂", "length_ang": 1.878, "bond_order": 0.59, "charge": -0.71, "hydrogen_bonds_accepted": 0, "angle_from_the_leaving_atom": 42}, {"atoms": "Ge2–Ge4", "group": "GeH₃", "length_ang": 2.434, "bond_order": 0.93, "charge": 0.33, "angle_from_the_leaving_atom": 84}, {"atoms": "Ge2–O13", "group": "OH", "length_ang": 1.807, "bond_order": 0.72, "charge": -0.82, "hydrogen_bonds_accepted": 1, "angle_from_the_leaving_atom": 88}], "imaginary_modes_counted_as_real_per_cm": ["18i"]}, {"point": "saddle 4", "what": "Between the two ends of its descents, H23 moves from O6 to O11 and H25 moves from O7 to Ge5.", "unstable_mode_per_cm": "767i", "that_mode_mostly_changes": ["O7–H25", "Ge5–H25"], "free_energy_at_25_C_kJ_per_mol": {"ωB97M-V": 136.6, "PBE0-D3(BJ)": 128.2, "r²SCAN-D4": 121.5, "LC-ωPBE-D3(BJ)": 143.2, "ωB97M-V in C-PCM": 145.7}, "energy_without_thermal_terms_by_ωB97M-V_kJ_per_mol": 89.7, "centre": "Ge2", "centre's_charge": 1.35, "centre's_neighbours": [{"atoms": "Ge2–Ge5", "group": "GeH₃, which leaves", "length_ang": 7.128, "bond_order": 0, "charge": -0.19}, {"atoms": "Ge2–O1", "group": "OH", "length_ang": 1.788, "bond_order": 0.81, "charge": -0.86, "hydrogen_bonds_accepted": 0, "angle_from_the_leaving_atom": 128}, {"atoms": "Ge2–O3", "group": "OH", "length_ang": 1.78, "bond_order": 0.81, "charge": -0.88, "hydrogen_bonds_accepted": 0, "angle_from_the_leaving_atom": 103}, {"atoms": "Ge2–Ge4", "group": "GeH₃", "length_ang": 2.442, "bond_order": 0.91, "charge": 0.31, "angle_from_the_leaving_atom": 85}, {"atoms": "Ge2–O6", "group": "OH₂", "length_ang": 1.891, "bond_order": 0.55, "charge": -0.71, "hydrogen_bonds_accepted": 0, "angle_from_the_leaving_atom": 32}], "other_changing_bonds": [{"atoms": "Ge5–H25", "length_ang": 1.943, "bond_order": 0.43}, {"atoms": "O6–H23", "length_ang": 1.048, "bond_order": 0.61}, {"atoms": "O7–H25", "length_ang": 1.157, "bond_order": 0.47}, {"atoms": "O11–H23", "length_ang": 1.453, "bond_order": 0.22}]}, "the products' complex"], "barrier_at_25_C_kJ_per_mol": {"ωB97M-V": 146.8, "PBE0-D3(BJ)": 135.0, "r²SCAN-D4": 129.3, "LC-ωPBE-D3(BJ)": 156.6, "ωB97M-V in C-PCM": 166.6}}, "net_reaction": {"about": "That bond's reaction with the neutral reagent, between separate molecules in the continuum with no explicit water, each at 1 mol/L but for water, which is pure. Against eight measured equilibria, ωB97M-V's net reactions are 28 kJ/mol (109%) too favourable for the four in which HF replaces a borate's OH, and 6 (47%) off on average for the rest.", "smiles": "O + [OH][Ge]([OH])([GeH3])[GeH3] >> [GeH4] + [OH][Ge]([OH])([OH])[GeH3]", "free_energy_at_25_C_kJ_per_mol": {"ωB97M-V": -26.6, "PBE0-D3(BJ)": -15.2, "r²SCAN-D4": -27.3, "LC-ωPBE-D3(BJ)": -22.6, "CCSD(T)": -22.3, "ωB97M-V in C-PCM": -28.3}, "energy_without_thermal_terms_by_ωB97M-V_kJ_per_mol": -6.7}, "other_saddles_or_held_points": {"about": "These are the structures' own B3LYP-D4 energies, with no thermal terms, above the reactants' complex. None is on the paths above.", "list": [{"between": ["the reactants' complex", "intermediate 2"], "is_a_saddle": true, "energy_kJ_per_mol": 160.4, "changing_bonds_ang": ["Ge–Ge 3.33"]}, {"between": ["intermediate 1", "a side reaction's product"], "is_a_saddle": true, "energy_kJ_per_mol": 171.3, "changing_bonds_ang": ["Ge–Ge 3.37", "O–H 1.48", "O–H 1.04", "O–H 1.42", "O–H 1.06"]}, {"between": ["the reactants' complex", "the products' complex"], "is_a_saddle": true, "energy_kJ_per_mol": 175.3, "changing_bonds_ang": ["Ge–Ge 3.28", "Ge–O 1.93", "Ge–H 2.57"]}]}, "starts_in_the_search": 8857, "series": ["Ge–GeH₃, with OH or GeH₃ on the centre, in which what changes is the number of GeH₃ groups on the centre", "Ge(GeH₃)–GeH₃, with H or OH on the centre, in which what changes is the number of OH groups on the centre", "Ge(GeH₃)–GeH₃, with OH or F on the centre, in which what changes is the number of F groups on the centre", "M(OH)₂ with two M′H₃ groups, one of which leaves, in which what changes is the elements M and M′", "Ge(GeH₃)(OH)₂–GeH₃ with each etchant"], "structures_ang": {"the separate cluster": ["O -1.349 -1.132 1.211", "Ge -0.415 0.057 0.174", "O -1.645 1.314 -0.341", "Ge 1.050 1.229 1.732", "Ge 0.430 -1.097 -1.813", "H -1.805 -1.797 0.670", "H -2.152 1.022 -1.116", "H 0.211 1.858 2.860", "H 2.054 0.228 2.332", "H 1.812 2.332 0.977", "H 1.154 -0.086 -2.721", "H 1.410 -2.206 -1.389", "H -0.755 -1.722 -2.577"], "the reactants' complex": ["O 0.823 0.893 -0.360", "Ge 2.093 -0.341 0.150", "O 1.103 -1.860 0.491", "Ge 3.313 -0.862 -1.895", "Ge 3.092 0.411 2.251", "O -2.990 1.431 0.304", "O -0.874 0.018 -2.039", "P -1.666 -1.279 -1.617", "O -2.622 -1.675 -2.675", "O -0.634 -2.425 -1.324", "O -2.323 -0.971 -0.214", "O -0.679 1.546 1.827", "O -0.914 -1.160 2.217", "O -2.378 2.420 -2.197", "H 0.321 1.236 0.423", "H 0.512 -1.725 1.269", "H 4.275 -2.030 -1.622", "H 2.298 -1.255 -2.983", "H 4.107 0.379 -2.336", "H 4.300 -0.484 2.578", "H 2.041 0.303 3.370", "H 3.549 1.871 2.093", "H -2.640 0.002 -0.044", "H -2.228 1.668 0.880", "H -0.184 0.374 -1.354", "H -0.734 0.630 2.188", "H 0.072 -2.220 -0.610", "H -0.367 2.110 2.550", "H -2.838 1.909 -0.548", "H -1.322 -1.643 2.951", "H -1.528 -1.248 1.456", "H -3.113 2.378 -2.827", "H -1.865 1.599 -2.351"], "saddle 1": ["O -0.635 1.038 -0.375", "Ge 1.014 0.855 -1.163", "O 1.910 -0.387 -0.171", "Ge 2.121 2.816 -2.097", "Ge 1.608 2.536 1.686", "O -3.025 0.623 -1.647", "O -1.269 -3.318 2.030", "P -0.898 -2.435 0.802", "O -1.314 -0.971 1.193", "O 0.665 -2.476 0.686", "O -1.599 -2.952 -0.413", "O -1.770 -1.461 -2.467", "O -0.096 -2.784 4.271", "O 0.516 -0.319 -2.484", "H -0.605 1.768 0.275", "H 2.243 0.085 0.618", "H 1.983 2.759 -3.629", "H 3.584 2.733 -1.652", "H 1.403 4.034 -1.508", "H 2.177 4.012 1.866", "H 0.061 2.970 1.724", "H 1.679 2.134 3.228", "H -2.212 0.961 -1.200", "H -3.232 1.267 -2.341", "H -0.796 -3.097 2.906", "H -1.055 -0.228 0.561", "H 1.138 -1.646 0.325", "H -1.735 -2.094 -1.655", "H -2.377 -0.679 -2.204", "H 0.869 -2.860 4.193", "H -0.251 -1.860 4.530", "H -0.835 -1.036 -2.516", "H 0.733 0.012 -3.371"], "intermediate 1": ["O 0.606 -1.202 -2.595", "Ge -0.824 -0.744 -1.623", "O -0.666 -1.764 -0.123", "Ge -2.946 -0.966 -2.794", "Ge -3.224 -1.184 1.888", "O 1.474 0.651 2.294", "O 4.256 1.596 -1.697", "P 3.011 1.052 -0.897", "O 3.261 1.525 0.578", "O 2.816 -0.430 -0.997", "O 1.861 1.880 -1.532", "O -0.923 1.579 1.511", "O -0.443 0.962 -1.101", "O 1.591 -1.588 0.970", "H 1.438 -0.982 -2.118", "H -1.456 -1.664 0.502", "H -3.169 -2.457 -3.073", "H -2.849 -0.156 -4.093", "H -4.020 -0.401 -1.856", "H -3.072 0.309 2.478", "H -4.732 -0.957 1.414", "H -3.611 -1.815 3.303", "H 0.574 1.035 2.106", "H 1.637 0.749 3.245", "H 5.113 1.200 -1.457", "H 2.588 1.218 1.267", "H 2.140 -1.216 0.199", "H -1.697 1.089 1.866", "H -1.110 2.517 1.678", "H -0.687 1.174 -0.162", "H 0.902 1.503 -1.366", "H 0.629 -1.701 0.569", "H 1.532 -0.812 1.615"], "saddle 2": ["O 2.701 1.325 -4.486", "Ge 1.715 1.117 -2.999", "O 0.125 1.990 -3.306", "Ge 2.642 1.851 -0.862", "Ge 0.300 -2.915 1.076", "O 1.329 -0.627 -3.164", "O -0.612 -0.968 -1.148", "P -1.543 0.199 -0.711", "O -0.706 1.215 0.156", "O -1.917 1.018 -1.990", "O -2.798 -0.257 -0.029", "O 0.427 0.416 2.396", "O -1.871 0.012 3.826", "O -2.844 -1.559 2.110", "H 3.218 2.146 -4.474", "H -0.118 1.974 -4.248", "H 2.527 0.670 0.108", "H 1.837 3.064 -0.382", "H 4.110 2.222 -1.113", "H 1.186 -2.261 2.225", "H 1.074 -4.283 0.951", "H -0.877 -3.425 2.025", "H 0.664 -0.874 -2.484", "H -2.475 -0.908 2.844", "H -0.262 -1.713 -0.344", "H -0.259 0.868 0.988", "H -1.137 1.412 -2.509", "H 1.146 0.999 2.690", "H 0.822 -0.476 2.323", "H -1.011 0.263 3.406", "H -2.382 0.835 3.889", "H -2.820 -1.036 1.202", "H -2.191 -2.294 2.036"], "the products' complex": ["O 0.813 -1.887 0.878", "Ge 1.432 -0.176 0.896", "O 0.494 0.633 -0.414", "Ge 3.856 0.095 0.808", "Ge -1.301 3.504 0.992", "O 1.609 0.323 -2.811", "O -1.030 -2.358 -0.891", "P -2.359 -1.508 -0.730", "O -1.954 0.005 -0.833", "O -2.895 -1.752 0.725", "O -3.351 -1.910 -1.749", "O -2.014 -0.363 2.690", "O 0.577 0.398 2.380", "O 0.476 -2.116 -3.270", "H 1.519 -2.553 0.889", "H 0.936 0.565 -1.311", "H 4.323 -0.497 -0.527", "H 4.130 1.601 0.893", "H 4.437 -0.663 2.008", "H -2.201 2.367 1.501", "H 0.100 3.372 1.615", "H -1.910 4.858 1.402", "H 1.198 -0.542 -3.070", "H 1.280 0.966 -3.457", "H -0.313 -2.207 -0.189", "H -0.979 0.250 -0.634", "H -2.502 -1.186 1.485", "H -1.071 -0.079 2.573", "H -2.521 0.463 2.715", "H -1.193 3.434 -0.540", "H 0.642 1.362 2.495", "H -0.120 -2.165 -4.033", "H -0.105 -2.235 -2.488"], "saddle 3": ["O 0.182 1.478 -0.014", "Ge 1.542 0.744 -0.928", "O 2.698 0.613 0.452", "Ge 2.273 1.798 -3.005", "Ge -2.730 -1.489 1.146", "O -2.154 1.097 -1.322", "O -0.603 -0.683 3.578", "P 0.628 0.288 3.405", "O 1.658 -0.538 2.525", "O 0.193 1.529 2.554", "O 1.141 0.684 4.732", "O 0.501 -2.306 0.781", "O -1.039 -0.974 -2.775", "O 1.031 -1.016 -1.196", "H -0.692 1.410 -0.483", "H 3.602 0.362 0.198", "H 1.100 1.646 -3.979", "H 3.518 1.032 -3.463", "H 2.571 3.261 -2.666", "H -3.007 -2.213 -0.242", "H -4.013 -2.050 1.896", "H -3.391 -0.093 0.731", "H -2.754 0.707 -0.652", "H -2.639 1.843 -1.708", "H -1.114 -0.949 2.747", "H 2.140 -0.044 1.781", "H 0.149 1.449 1.538", "H -0.462 -2.120 0.985", "H 0.983 -1.834 1.502", "H -0.813 -0.687 -3.674", "H -1.516 -0.211 -2.369", "H 0.760 -1.664 -0.225", "H 0.257 -1.071 -1.852"], "intermediate 2": ["O 0.643 -1.180 -2.569", "Ge -0.798 -0.673 -1.660", "O -0.716 -1.726 -0.106", "Ge -2.958 -0.980 -2.740", "Ge -3.068 -1.215 1.938", "O 1.463 0.754 2.307", "O 4.428 1.554 -1.485", "P 3.095 1.007 -0.838", "O 3.358 1.380 0.656", "O 2.844 -0.446 -1.074", "O 1.957 1.913 -1.413", "O -0.962 1.652 1.466", "O -0.395 0.994 -1.091", "O 1.537 -1.687 1.016", "H 1.473 -0.935 -2.087", "H -1.515 -1.594 0.597", "H -3.145 -2.488 -2.936", "H -2.904 -0.222 -4.071", "H -3.988 -0.388 -1.774", "H -4.603 -1.250 1.538", "H -3.220 -1.900 3.362", "H -3.084 0.290 2.486", "H 0.574 1.130 2.076", "H 1.620 0.964 3.241", "H 4.519 1.384 -2.440", "H 2.611 1.162 1.314", "H 2.096 -1.355 0.273", "H -1.720 1.150 1.835", "H -1.173 2.588 1.612", "H -0.688 1.219 -0.168", "H 1.004 1.540 -1.300", "H 0.208 -1.721 0.399", "H 1.507 -0.920 1.634"], "saddle 4": ["O -2.324 2.479 2.636", "Ge -1.613 1.961 1.079", "O -2.934 1.995 -0.115", "Ge 0.539 3.010 0.600", "Ge 1.687 -4.181 -0.397", "O -1.486 0.096 1.358", "O 0.471 -2.162 -2.409", "P -0.176 -0.903 -1.793", "O 0.931 0.062 -1.212", "O -0.732 -0.127 -3.037", "O -1.217 -1.217 -0.754", "O 2.269 -0.824 0.893", "O 0.435 -0.556 2.896", "O -1.763 2.254 -2.607", "H -3.188 2.068 2.808", "H -2.587 2.099 -1.033", "H 0.524 4.358 1.331", "H 0.620 3.188 -0.919", "H 1.623 2.076 1.142", "H 0.796 -4.964 0.647", "H 2.683 -3.509 0.652", "H 2.637 -5.366 -0.834", "H -1.372 -0.456 0.475", "H -0.735 -0.189 2.009", "H 0.899 -2.939 -1.666", "H 1.428 -0.269 -0.404", "H -2.307 2.578 -3.344", "H 2.485 -1.770 0.758", "H 3.122 -0.377 1.022", "H 0.304 -1.412 3.331", "H 1.169 -0.695 2.247", "H -1.055 2.912 -2.497", "H -1.133 0.781 -2.863"]}, "run_times": ["search by a learned potential (OrbMol-v2) plus a model of solvation (33 atoms): 708 s on 32 vCPUs (Intel Xeon).", "convergence of saddles, with the descents to their ends, by B3LYP-D4 in C-PCM water, in PySCF, 6 runs (33 atoms): 608 to 4,305 s each on 16 vCPUs (AMD EPYC, Intel Xeon).", "relaxation of the lowest candidates by B3LYP-D4 in C-PCM water, in PySCF, 4 runs (33 atoms): 793 to 1,226 s each on 16 vCPUs (AMD EPYC, Intel Xeon).", "vibrations by B3LYP-D4 in C-PCM water, in PySCF, 8 runs (33 atoms): 1,300 to 1,899 s each on 32 vCPUs (AMD EPYC, Intel Xeon).", "def2-TZVPD single points in PySCF, in four functionals in SMD water, and in ωB97M-V also in C-PCM and a vacuum, 10 runs (33 atoms): 1,027 to 1,980 s each on 8 vCPUs (AMD EPYC).", "search by a learned potential (OrbMol-v2) plus a model of solvation, 3 runs (11 to 20 atoms): 85 to 636 s each on 16 vCPUs (AMD EPYC, Intel Xeon).", "relaxation of the lowest candidates by B3LYP-D4 in C-PCM water, in PySCF, 4 runs (3 to 13 atoms): 17 to 264 s each on 4 vCPUs (AMD EPYC).", "vibrations by B3LYP-D4 in C-PCM water, in PySCF, 2 runs (13 to 20 atoms): 180 to 343 s each on 16 vCPUs (AMD EPYC, Intel Xeon).", "relaxation of the lowest candidates by B3LYP-D4 in C-PCM water, in PySCF (20 atoms): 182 s on 8 vCPUs (AMD EPYC).", "search by a learned potential (OrbMol-v2) plus a model of solvation, 2 runs (3 to 5 atoms): 10 to 15 s each on 4 vCPUs (AMD EPYC).", "vibrations by B3LYP-D4 in C-PCM water, in PySCF, 3 runs (3 to 11 atoms): 7 to 210 s each on 4 vCPUs (AMD EPYC).", "def2-TZVPD single points in PySCF, in four functionals in SMD water, and in ωB97M-V also in C-PCM and a vacuum, 5 runs (3 to 20 atoms): 18 to 464 s each on 4 vCPUs (AMD EPYC, Intel Xeon)."]}